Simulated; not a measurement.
{"formula": "Li3In2(PO4)3", "space_group": "R-3", "property": "Seebeck coefficient against doping and temperature", "of": {"carriers": "electrons"}, "method": {"name": "Boltzmann equation at a constant relaxation time, on r²SCAN's bands with spin–orbit coupling", "program": "The DFT code and BoltzTraP2 26.3.1", "known_error": "In our only tests with gaps over 1 eV in r²SCAN, on three oxides and TiCoSb, whose gaps reach 2.2 eV, it fell short of all 14 measured coefficients, typically by a third."}, "notes": ["BoltzTraP2 interpolated the bands from 48 k-points that symmetry leaves distinct, and misses further points near the edges by about 4 meV.", "Each mass is that of one parabolic band with as many electrons and the same conductivity or Seebeck coefficient.", "The values without an axis are for grains of all orientations side by side.", "While one sign of carrier conducts, the coefficient depends on how the relaxation time changes with energy, and not on its length. The second set of values has scattering in proportion to the density of states, which in doped crystals missed measurements by more, nearly always falling short, and sometimes had the wrong sign.", "The highest power factor is sought among the dopings of 10¹⁷ to 10²¹ per cm³ that give the coefficient the carriers' own sign, and leave the Fermi level within 0.5 eV of the gap.", "Doping only moves the Fermi level in the static crystal's bands, which is crude at 10²¹ per cm³. Phonon drag and polarons are left out, and whether the crystal can be so doped or so heated isn't calculated.", "The remaining notes are on the crystal's structure and ground state.", "The gap in r²SCAN is typically 20 to 30% too narrow, by our tests."], "caution": "Some of these results are doubtful; see the notes after them.", "values": {"net_doping_per_cm3": [1e+18, 1e+19, 1e+20, 1e+21], "seebeck_coefficient_microvolt_per_K": {"300 K": [-421, -229, -77, null], "600 K": [-511, -315, -137, null], "900 K": [-565, -368, -181, null]}, "seebeck_coefficient_with_scattering_by_density_of_states_microvolt_per_K": {"300 K": [-371, -184, -51, null], "600 K": [-462, -267, -97, null], "900 K": [-513, -316, -134, null]}, "seebeck_coefficient_by_axis_microvolt_per_K": {"a": {"300 K": [-421, -229, -78, null], "600 K": [-512, -316, -137, null], "900 K": [-565, -368, -182, null]}, "c": {"300 K": [-420, -229, -77, null], "600 K": [-511, -315, -137, null], "900 K": [-564, -367, -181, null]}}, "conductivity_over_relaxation_time_1e18_per_ohm_m_s": {"300 K": [0.048, 0.48, 4.6, null], "600 K": [0.047, 0.47, 4.5, null], "900 K": [0.045, 0.45, 4.4, null]}, "conductivity_over_relaxation_time_by_axis_1e18_per_ohm_m_s": {"a": {"300 K": [0.048, 0.47, 4.6, null], "600 K": [0.046, 0.46, 4.5, null], "900 K": [0.044, 0.44, 4.3, null]}, "c": {"300 K": [0.05, 0.5, 4.8, null], "600 K": [0.048, 0.48, 4.6, null], "900 K": [0.046, 0.46, 4.5, null]}}, "fermi_level_above_the_conduction_band_bottom_eV": {"300 K": [-0.06, 0.01, 0.13, null], "600 K": [-0.18, -0.05, 0.11, null], "900 K": [-0.32, -0.13, 0.08, null]}, "conductivity_mass_in_electron_masses": {"300 K": [0.58, 0.58, 0.61, null], "600 K": [0.6, 0.6, 0.62, null], "900 K": [0.63, 0.63, 0.65, null]}, "seebeck_mass_in_electron_masses": {"300 K": [0.57, 0.57, 0.58, null], "600 K": [0.57, 0.58, 0.58, null], "900 K": [0.58, 0.58, 0.58, null]}, "highest_power_factor_over_relaxation_time_1e10_W_per_m_K2_s": {"300 K": 3.1, "600 K": 8.5, "900 K": 15}, "doping_at_that_power_factor_per_cm3": {"300 K": 4e+19, "600 K": 1e+20, "900 K": 2e+20}, "seebeck_coefficient_at_that_power_factor_microvolt_per_K": {"300 K": -131, "600 K": -137, "900 K": -138}, "gap_of_these_bands_eV": 4.75}, "structure": {"cell": {"a": 8.535, "c": 23.322}, "sites": [["Li", "18f", 0.0193, 0.3781, 0.2137], ["In", "6c", 0, 0, 0.1544], ["In", "6c", 0, 0, 0.3539], ["P", "18f", 0.0007, 0.7033, 0.2489], ["O", "18f", 0.0051, 0.7988, 0.3033], ["O", "18f", 0.0652, 0.8388, 0.5878], ["O", "18f", 0.0783, 0.5684, 0.8654], ["O", "18f", 0.0931, 0.5645, 0.563]], "relaxed_in": "r²SCAN", "starting_structure": "a calculated one from the Materials Project"}, "ground_state": {"method": "r²SCAN", "program": "dft", "energy_above_hull_meV_per_atom": 8, "magnetic_order": "none"}, "notes_on_the_results": {"notes": ["The bands have a gap of 4.75 eV, against a gap of 4.75 eV without spin–orbit coupling.", "Within 0.3 eV of their bottom, the conduction bands have minima at Γ (one valley).", "A null Seebeck coefficient at one doping is where the Fermi level would lie over 0.5 eV beyond the gap, which wasn't calculated."]}, "run_times": {"this_property": ["r²SCAN+SOC single point with band energies, 3 runs (40 atoms, 25 k-points): from 14 s (bands at 3 k-points) to 2.0 min (bands at 67 k-points) on 16 vCPUs (Intel Xeon), summing to 3.0 min.", "BoltzTraP2, band interpolation and Boltzmann transport (40 atoms, 20 bands, 48 irreducible k-points): 4 s on 4 vCPUs (AMD EPYC).", "BoltzTraP2, band interpolation and search for valleys (40 atoms, 20 bands, 48 irreducible k-points): 2 s on 4 vCPUs (AMD EPYC).", "Together these used 48 vCPU-minutes."]}}